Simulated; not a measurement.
{"formula": "Y2In", "space_group": "P6_3/mmc", "property": "shifts of the vibrations at Γ with pressure", "method": {"name": "harmonic modes at Γ, from force constants by displacements in r²SCAN, in cells with 2% less and more volume, with the shape and atoms relaxed, in the same magnetic order", "program": "The DFT code, with our own scripts for the modes and their slopes", "known_error": "In our only test on a metal, Sb, the slope was nearly twice the measured one, while in 14 insulators without moments, half of 62 measured slopes, all under 10 cm⁻¹ per GPa, were met within 0.4."}, "notes": ["A Grüneisen parameter is −d ln ν/d ln V, and a slope is that times the frequency over the bulk modulus, both at zero pressure and 0 K.", "In our tests, two codes' Grüneisen parameters differed by up to 0.15 for lines above 170 cm⁻¹, and mostly by up to 0.4 for those from 90 to 150, and none under 90 was compared. For a line near 90 cm⁻¹ that pressure softens fast, they were −5.9 and −4.4.", "In our tests on 20 non-magnetic metals in r²SCAN, 1.5 times the k-points along each axis changed the highest line's Grüneisen parameter by 3% or less in 18, and by 10 and 14% in the other two.", "The magnetic order lowers the symmetry, and so splits some lines. Their means are given.", "The k-points can move a metal's low modes far: in our tests a denser mesh raised one by half in one metal, and made a large imaginary one real in another.", "The remaining notes are on the crystal's structure and ground state.", "r²SCAN can give a metal moments that are too large, or that the real one lacks, and can choose the wrong order."], "caution": "Some of these results are doubtful; see the notes after them.", "values": {"highest_mode_slope_cm-1_per_GPa": 4.0, "highest_mode_gruneisen_parameter": 1.3, "least_gruneisen_parameter_of_modes_from_50_cm-1": 0.5, "modes": [{"frequency_cm-1": 70, "symmetry": "B1g", "allowed_in": "neither Raman nor infrared", "gruneisen_parameter": 0.5, "slope_cm-1_per_GPa": 0.6, "kinetic_energy_and_motion": "In 60%, Y 40%"}, {"frequency_cm-1": 81, "symmetry": "E2g", "allowed_in": "Raman", "gruneisen_parameter": 1.2, "slope_cm-1_per_GPa": 1.8, "kinetic_energy_and_motion": "In 66%, Y 34%"}, {"frequency_cm-1": 96, "symmetry": "A2u", "allowed_in": "infrared", "gruneisen_parameter": 2.1, "slope_cm-1_per_GPa": 3.7, "kinetic_energy_and_motion": "In 61%, Y 39%"}, {"frequency_cm-1": 113, "symmetry": "E2u", "allowed_in": "neither Raman nor infrared", "gruneisen_parameter": 1.2, "slope_cm-1_per_GPa": 2.5, "kinetic_energy_and_motion": "Y 100%"}, {"frequency_cm-1": 117, "symmetry": "B1g", "allowed_in": "neither Raman nor infrared", "gruneisen_parameter": 2.4, "slope_cm-1_per_GPa": 5.1, "kinetic_energy_and_motion": "Y 60%, In 40%"}, {"frequency_cm-1": 121, "symmetry": "E1u", "allowed_in": "infrared", "gruneisen_parameter": 1.8, "slope_cm-1_per_GPa": 3.8, "kinetic_energy_and_motion": "Y 60%, In 40%"}, {"frequency_cm-1": 134, "symmetry": "A2u", "allowed_in": "infrared", "gruneisen_parameter": 0.8, "slope_cm-1_per_GPa": 1.9, "kinetic_energy_and_motion": "Y 100%"}, {"frequency_cm-1": 139, "symmetry": "B2u", "allowed_in": "neither Raman nor infrared", "gruneisen_parameter": 1.1, "slope_cm-1_per_GPa": 2.8, "kinetic_energy_and_motion": "Y 100%"}, {"frequency_cm-1": 158, "symmetry": "E2g", "allowed_in": "Raman", "gruneisen_parameter": 1.5, "slope_cm-1_per_GPa": 4.2, "kinetic_energy_and_motion": "Y 66%, In 34%"}, {"frequency_cm-1": 168, "symmetry": "E1u", "allowed_in": "infrared", "gruneisen_parameter": 1.3, "slope_cm-1_per_GPa": 4.0, "kinetic_energy_and_motion": "Y 79%, In 21%"}], "bulk_modulus_GPa": 56, "percent_change_of_axes_for_1_percent_of_volume": {"a": 0.3, "c": 0.39}}, "structure": {"cell": {"a": 5.399, "c": 6.756}, "sites": [["Y", "2a", 0, 0, 0], ["Y", "2c", "1/3", "2/3", 0.25], ["In", "2d", "1/3", "2/3", 0.75]], "relaxed_in": "r²SCAN", "starting_structure": "a measured one from the Crystallography Open Database"}, "ground_state": {"method": "r²SCAN", "program": "dft", "energy_above_hull_meV_per_atom": 0, "magnetic_order": "antiferromagnetic", "kind_of_order_is_decided_in_this_method": false}, "notes_on_the_results": {"notes": ["If it's really a metal, free electrons largely hide the infrared lines.", "A separate calculation of its harmonic spectrum, by frozen waves, found no imaginary mode at its own wavevectors.", "The remaining notes are on the crystal's structure and ground state.", "The magnetic order is undecided, since the lowest states are too close to rank with confidence.", "In its magnetic order, a distortion strains the crystal by up to 0.3% and shifts atoms by up to 0.09 Å, which is averaged out in the structure that is given."]}, "run_times": {"this_property": ["r²SCAN relaxation in a fixed cell, 8 runs (24 atoms, 140 k-points, spin-polarised): from 1.7 min (3 steps) to 3.0 min (4 steps) on 16 vCPUs (AMD EPYC), summing to 17 min.", "r²SCAN finite-difference Γ-point phonons with their ground state, 3 runs (24 atoms, 140 k-points, spin-polarised): 68 to 77 min each on 16 vCPUs (AMD EPYC), summing to 3.7 h.", "Together these used 63 vCPU-hours."]}}